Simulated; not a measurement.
{"material": "amorphous B₄₁Si₄₀Ti₁₉ oxide", "nominal_atomic_percent": {"B": 14.67, "O": 64.22, "Si": 14.31, "Ti": 6.8}, "how_its_cells_were_made": "The learned potential PET-MAD-S 1.6 cooled 6 melts of about 100 atoms (starting temperature 4200 to 4300 K) at 110 to 120 K/ps, with its pressure corrected to DFT's, to 45% of their starting temperature, and then to 300 K in a few ps. VASP, in r²SCAN+rVV10 without spin, then relaxed each glass's atoms and volume at 0 K. Springs kept the hot anions from pairing. So fast a quench leaves more disorder than a real glass has, and the composition may really crystallise or unmix.", "cell": "Number 3 of 6. One cell's values scatter about the glass's.", "atoms_in_the_cell": {"B": 16, "O": 66, "Si": 15, "Ti": 6}, "structure": {"method": "A learned potential's quench, last relaxed in r²SCAN+rVV10 by our DFT code.", "cubic_cell_side_angstrom": 11.21, "positions_angstrom": {"B": [[10.44, 10.1, 7.54], [3.79, 7.47, 3.17], [6.21, 5.42, 0.29], [10.05, 4.25, 0.25], [3.63, 1.59, 6.27], [6.44, 3.47, 9.73], [1.88, 2.4, 9.99], [1.29, 6.99, 3.58], [5.38, 6.17, 7.13], [7.31, 4.89, 6.6], [11.18, 9.22, 3.36], [4.78, 10.51, 3.72], [8.14, 2.15, 8.62], [2.61, 4.64, 10.62], [3.05, 9.2, 6.3], [5.46, 1.51, 0.83]], "O": [[2.31, 10.62, 0.82], [9.6, 9.75, 6.51], [10.28, 9.62, 8.82], [3.79, 9.75, 7.33], [3.2, 10.71, 9.62], [4.75, 0.41, 0.37], [7.76, 3.09, 9.56], [6.14, 0.09, 8.9], [10.23, 2.79, 5.02], [3.72, 2.21, 5.06], [2.66, 8.13, 9.02], [0.8, 6.73, 4.92], [1.97, 3.75, 9.8], [9.26, 7.23, 5.89], [10.47, 0.39, 0.36], [0.17, 10.32, 2.52], [9.24, 1.38, 8.81], [0.6, 0.71, 4.9], [2.72, 1.78, 10.86], [7.59, 8.89, 4.85], [1.79, 6.15, 7.6], [7.12, 6.46, 0.3], [4.92, 9.91, 4.94], [0.93, 1.67, 9.35], [9.27, 6.66, 1.86], [2.43, 1.16, 6.77], [4.9, 2.67, 1.14], [0.58, 6.3, 2.59], [5.94, 4.97, 6.71], [3.51, 10.91, 3.33], [10.47, 4.34, 1.53], [2.93, 4.35, 0.7], [10.09, 8.95, 4.06], [1.15, 8.5, 3.32], [10.33, 3.11, 10.78], [5.05, 7.38, 3.72], [5.86, 10.63, 2.9], [6.81, 1.34, 1.01], [2.91, 4.65, 5.48], [2.88, 5.87, 10.14], [7.96, 4.19, 5.61], [9.36, 5.25, 10.84], [5.87, 7.34, 6.58], [5.07, 8.84, 9.56], [7.84, 8.73, 8.77], [3.25, 7.91, 5.93], [7.32, 1.93, 7.55], [9.31, 7.9, 10.76], [2.75, 6.7, 3.61], [6.11, 4.57, 10.43], [1.45, 3.04, 3.94], [2.04, 9.93, 5.73], [8.01, 5.61, 7.54], [5.45, 2.67, 9.21], [8.84, 11.03, 2.37], [5.36, 5.26, 1.35], [10.0, 7.06, 8.39], [0.26, 10.97, 7.36], [10.3, 4.97, 6.54], [10.8, 1.63, 2.7], [9.75, 5.11, 3.92], [3.82, 3.96, 3.11], [7.16, 9.85, 0.2], [4.76, 1.38, 6.99], [4.36, 6.19, 8.02], [3.53, 8.45, 2.22]], "Si": [[2.96, 3.48, 4.38], [1.34, 0.11, 6.21], [10.33, 0.28, 1.96], [5.85, 1.49, 8.12], [9.12, 8.73, 5.34], [9.46, 6.23, 7.13], [10.35, 5.63, 2.53], [3.68, 9.36, 8.89], [8.74, 6.59, 0.33], [9.35, 8.32, 9.19], [0.18, 2.08, 4.14], [4.24, 4.07, 1.57], [2.92, 6.56, 8.68], [3.23, 0.27, 11.02], [9.57, 4.24, 5.26]], "Ti": [[7.17, 10.9, 1.67], [2.4, 9.82, 2.41], [10.52, 1.5, 10.1], [6.61, 9.73, 9.68], [2.26, 6.32, 5.84], [5.85, 8.32, 5.06]]}}, "density": {"method": "The volume that VASP's r²SCAN+rVV10 gave after the learned potential's quench.", "known_error": "It was 4% from the measured density (root mean square) in 45 oxide glasses and dense films.", "g_per_cm3": 2.28}, "thermal_conductivity": {"method": "Calculated by the harmonic theory of Allen and Feldman, in r²SCAN+rVV10 without spin, by our plane-wave PAW DFT code. That relaxed the cell's atoms again at its volume, to 0.003 eV/Å, and found its force constants by perturbation theory, at 500 eV and Γ. They were interpolated to 4×4×4 wavevectors, with the long-ranged forces of the Born charges. A mode's diffusivity sums its couplings to the others by the heat flux, and we gave that sum's delta function a Gaussian's standard deviation of 1.6 meV, which is four spacings of the lower half of the modes. The modes have Bose–Einstein statistics, and the structure is frozen at every temperature. Anharmonicity, the long free paths of sound waves, any electrons' heat and a film's interfaces are left out.", "known_error": "It usually reads low, and it failed its check on films. For about 55 bulk oxide glasses at room temperature, it gave a median 0.8 of the measured value, and 0.65 to 1.1 for eight in ten. About a quarter of those were measured as diffusivities, which we multiplied by our own heat capacities. For 19 oxide and nitride films the median was 0.8 too, but that range was 0.5 to 1.6, and it predicted the changes between one laboratory's films no better than assuming none. In–Zn and In–Ga–Zn oxides read 0.45 to 0.75, and no oxide of Hf or Zr could be checked. Other temperatures are nearly unchecked, and the cold values can be much lower still, as Si₃N₄'s was at 100 K.", "at_300_k_w_per_m_k": 0.701, "along_x_y_and_z_at_300_k_w_per_m_k": [0.746, 0.653, 0.702], "by_temperature_w_per_m_k": {"100 K": 0.386, "150 K": 0.507, "200 K": 0.59, "250 K": 0.652, "300 K": 0.701, "400 K": 0.771, "500 K": 0.818, "600 K": 0.851}}, "dielectric_response": {"method": "Perturbation theory in r²SCAN+rVV10 by our DFT code, on a shifted 2×2×2 mesh, with the ions' part from the harmonic modes at Γ. One soft mode can dominate that part in a cell.", "known_error": "These weren't themselves checked against measurements. In 356 oxide cells both constants were a median 2% above those of a method in VASP, whose static constant erred by about 25% against measured oxides. That one was 1.6 to 1.8 times too high for five of nine films with much La or Zr, and only 0.4 to 0.6 of the four highest measured constants, those of Nb₂O₅, SrTa₂O₆, LaLuO₃ and a bismuth borate.", "electronic_dielectric_constant": 2.46, "static_dielectric_constant": 4.55, "mean_born_charges_e": {"B": 2.35, "O": -1.69, "Si": 3.45, "Ti": 3.71}}, "run_times": ["r²SCAN+rVV10 relaxation, perturbation theory with a field and Allen–Feldman sums in our DFT code (103 atoms): 426 s on 16 vCPUs (AMD EPYC)."]}